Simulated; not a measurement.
{"formula": "SnV4S8", "space_group": "F-43m", "property": "relaxed structure and formation energy", "method": {"name": "r²SCAN", "program": "dft", "known_error": "On compounds other than oxides and halides in our tests, it missed measured formation enthalpies by 0.06 eV per atom and volumes by 1.6% on average. Its competing phases and elements may have used any of our builds. Put on one zero, their energies agreed within 0.13 meV per atom in nine of ten, but about one magnetic run in fifty ended in another state."}, "notes": ["A learned potential took the relaxation's first steps, and DFT finished it. No distortion of lower symmetry was looked for, except any that an order of spins or orbitals brings, so the crystal may be unstable against one.", "The values with spin–orbit coupling rest on a further run, with no atom moved and the spins started along c. All the others leave it out.", "The hull is built from a list of measured and predicted phases of these elements, in the same method. Most of those were relaxed by a learned potential and then loosely by DFT, which in a few left the potential's cell as it was.", "In our tests the cohesive energies of 22 transition metals missed by 0.4 eV per atom on average, and a compound carries its elements' errors in proportion.", "A label such as S1 counts that element's sites, in the structure's order.", "The formation energy is relative to grey Sn, bcc V and orthorhombic S₈.", "Our list of phases has no other structure of this formula, so none was compared.", "Its gap is called direct or indirect in the zone of the magnetic cell, which is twice as large as the crystal's primitive cell and folds its bands.", "r²SCAN can choose the wrong magnetic order, or give one to a crystal that really has none."], "caution": "Some of these results are doubtful; see the notes after them.", "structure": {"cell": {"a": 9.986}, "sites": [["Sn", "4a", 0, 0, 0], ["V", "16e", 0.3924, 0.3924, 0.3924], ["S", "16e", 0.1396, 0.1396, 0.1396], ["S", "16e", 0.6236, 0.6236, 0.6236]], "relaxed_in": "r²SCAN", "before_relaxation": {"source": "a calculated one, made by putting other elements into a structure from the Materials Project or the Crystallography Open Database and relaxing it with the learned potential PET-OMat", "space_group": "F-43m", "cell": {"a": 9.876}, "sites": [["Sn", "4a", 0, 0, 0], ["V", "16e", 0.3978, 0.3978, 0.3978], ["S", "16e", 0.1424, 0.1424, 0.1424], ["S", "16e", 0.6272, 0.6272, 0.6272]]}}, "values": {"formation_energy_eV_per_atom": -1.053, "energy_above_hull_meV_per_atom": 12, "cohesive_energy_eV_per_atom": 4.56, "band_gap_eV": 0.24, "gap_is_direct": false, "least_direct_gap_eV": 0.33, "density_g_per_cm3": 3.86, "volume_Å3_per_atom": 19.15, "magnetic_order": "antiferromagnetic", "kind_of_order_is_decided_in_this_method": true, "net_moment_μB_per_formula_unit": 0.0, "formation_energy_with_spin_orbit_eV_per_atom": -1.052, "band_gap_with_spin_orbit_eV": 0.24, "dimensions_of_bonding": 3, "is_polar": false, "nearest_neighbours_Å": {"V–S": 2.32, "Sn–S": 2.42}, "neighbours": {"Sn": "4 S at 2.42 Å [SnS₄ tetrahedron]", "V": "6 S (3 at 2.32 and 3 at 2.56 Å) and 3 V at 3.04 Å [VS₆ octahedron, uneven bonds, angles 75 to 98°]", "S1": "1 Sn at 2.42 Å and 3 V at 2.56 Å", "S2": "3 V at 2.32 Å"}, "lowest_mixture_of_other_formulas": [{"formula": "V5S8", "space_group": "C2/m", "share_of_atoms": 0.5, "formation_energy_eV_per_atom": -1.2, "structure_is_from": "the Materials Project"}, {"formula": "V3S4", "space_group": "C2/m", "share_of_atoms": 0.269, "formation_energy_eV_per_atom": -1.304, "structure_is_from": "the Materials Project"}, {"formula": "SnS2", "space_group": "P-3m1", "share_of_atoms": 0.231, "formation_energy_eV_per_atom": -0.492, "structure_is_from": "the Materials Project"}], "energy_above_that_mixture_meV_per_atom": 12}, "notes_on_the_results": {"notes": ["Through its 4 S, Sn shares corners with 12 V. Through its 6 S, V shares edges with 6 V, and corners with 3 Sn.", "The relaxed crystal is itself among the listed phases, one built by analogy.", "In its magnetic order, a distortion strains the crystal by up to 1.1% and shifts atoms by up to 0.04 Å, which is averaged out in the structure that is given. Before that averaging, V has 6 S at 2.29 to 2.57 Å.", "Spin–orbit coupling changes the gap by at most a third, and on average narrows the direct gaps by under a third of the least one, so the bands are taken not to be inverted by it.", "Calculated moments can open a gap as narrow as this crystal's in one that is really a metal, as r²SCAN's do in TaSe₂, though a real gap may also be wider."]}, "run_times": {"relaxation_and_ground_state": ["The learned potential PET-OMat, first guess at the structure, which DFT may not use (13 atoms): 11 s on 4 vCPUs (AMD EPYC).", "r²SCAN single point, 3 runs (13 atoms, spin-polarised): from 23 s (4×4×4 k-mesh) to 33 s (7×7×7 k-mesh) on 4 vCPUs (AMD EPYC), summing to 81 s.", "r²SCAN relaxation, 2 runs (13 atoms, 6×6×6 k-mesh, spin-polarised): 50 s (5 steps) and 63 s (6 steps) on 16 vCPUs (AMD EPYC).", "r²SCAN single point, 3 runs (13 atoms): from 10 s (6×6×6 k-mesh, light settings) to 26 s (7×7×7 k-mesh, spin-polarised) on 4 vCPUs (AMD EPYC), summing to 54 s.", "r²SCAN single point, 14 runs (spin-polarised): from 13 s (13 atoms, 6×6×6 k-mesh, light settings) to 27 s (26 atoms, 108 k-points) on 16 vCPUs (AMD EPYC), summing to 4.3 min.", "r²SCAN relaxation, 5 runs (spin-polarised, 8 steps): from 22 s (26 atoms, 36 k-points) to 59 s (26 atoms, 72 k-points) on 16 vCPUs (AMD EPYC), summing to 2.9 min.", "r²SCAN single point with band energies, 3 runs (26 atoms, spin-polarised): from 17 s (36 k-points, bands at 12 k-points) to 45 s (108 k-points, bands at 40 k-points) on 16 vCPUs (AMD EPYC), summing to 95 s.", "r²SCAN+SOC single point with band energies, 2 runs (26 atoms, 36 k-points): 3.3 min (bands at 12 k-points) and 16 min (with a search for the band edges over many further k-points) on 16 vCPUs (AMD EPYC).", "Together these used 8.2 vCPU-hours."]}}